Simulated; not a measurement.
{"formula": "FePd4CuGa2", "space_group": "P4/mmm", "property": "altermagnetism and spin splitting", "method": {"name": "r²SCAN", "program": "dft", "known_error": "Its classing of a given order agreed with a second analysis for all 137 antiferromagnets in our tests, so it is as sure as the calculated order and structure."}, "notes": ["These values belong to the calculated collinear order, which may well not be the real one, and another order would have others.", "The remaining notes are on the crystal's structure and ground state.", "r²SCAN puts the magnetic metals Cr, Fe and Co too low in energy beside many of their compounds, so one that has been made can seem unstable, most of all where that element is among its competing phases.", "r²SCAN can give a metal moments that are too large, or that the real one lacks, and can choose the wrong order."], "caution": "The crystal's structure or ground state is in some doubt; see the notes after the results.", "values": {"is_altermagnet": false, "largest_spin_moment_within_a_sphere_μB": 3.23}, "structure": {"cell": {"a": 4.433, "c": 5.668}, "sites": [["Fe", "1a", 0, 0, 0], ["Pd", "4i", 0, 0.5, 0.2485], ["Cu", "1d", 0.5, 0.5, 0.5], ["Ga", "1b", 0, 0, 0.5], ["Ga", "1c", 0.5, 0.5, 0]], "relaxed_in": "r²SCAN", "starting_structure": "a calculated one from the Open Quantum Materials Database"}, "ground_state": {"method": "r²SCAN", "program": "dft", "energy_above_hull_meV_per_atom": 61, "magnetic_order": "antiferromagnetic", "kind_of_order_is_decided_in_this_method": false}, "notes_on_the_results": {"notes": ["In the calculated order, spins are parallel out to 4.43 Å, and opposed in all of the Fe–Fe pairs at 5.67 Å and in none at 6.27 Å. The real crystal's pattern can be another.", "It isn't an altermagnet, since a translation takes one spin's atoms to the other's, which makes the two spins' bands the same at every k-point. None of the orders that were searched is one.", "The remaining notes are on the crystal's structure and ground state.", "The magnetic order is undecided, since the lowest states are too close to rank with confidence."]}}